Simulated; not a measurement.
{"formula": "Ge4As2Te7", "space_group": "R-3m", "property": "a calculation that gave no result", "of": {"calculation": "the dielectric response"}, "method": {"name": "the dielectric response, for the crystal as relaxed in r²SCAN+rVV10", "program": "dft"}, "notes": ["The remaining notes are on the crystal's structure and ground state.", "With spin–orbit coupling a gap in r²SCAN+rVV10 is usually too narrow, so it needn't be nearer the real one than the gap without."], "caution": "The crystal's structure or ground state is in some doubt; see the notes after the results.", "structure": {"cell": {"a": 4.141, "c": 71.065}, "sites": [["Ge", "6c", 0, 0, 0.0737], ["Ge", "6c", 0, 0, 0.3088], ["As", "6c", 0, 0, 0.4569], ["Te", "3a", 0, 0, 0], ["Te", "6c", 0, 0, 0.145], ["Te", "6c", 0, 0, 0.2358], ["Te", "6c", 0, 0, 0.3822]], "relaxed_in": "r²SCAN+rVV10", "starting_structure": "a calculated one from the Materials Project"}, "ground_state": {"method": "r²SCAN+rVV10", "program": "dft", "energy_above_hull_meV_per_atom": 38, "magnetic_order": "none"}, "notes_on_the_results": {"notes": ["The response to a field would need more k-points than we allow for this cell.", "The remaining notes are on the crystal's structure and ground state.", "In r²SCAN+rVV10, a gap as narrow as this crystal's is often half the real one, or less."]}, "run_times": {"this_calculation": ["r²SCAN+rVV10 finite-difference Γ-point phonons with their ground state (13 atoms, 169 k-points): 7.0 min on 16 vCPUs (AMD EPYC).", "r²SCAN DFPT permittivity and Born charges with their ground state, 2 runs (13 atoms): 38 min (169 k-points) and 48 min (392 k-points) on 16 vCPUs.", "Together these used 25 vCPU-hours."]}}